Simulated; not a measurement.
{"formula": "HfIr", "space_group": "P2_1/m", "property": "Mössbauer parameters", "of": {"nucleus": "193Ir"}, "method": {"name": "r²SCAN", "program": "dft", "known_error": "These runs use's own PAW data, which differ from the ground state's."}, "notes": ["Spin–orbit coupling is left out, which can move the gradients at and beside Hf and Ir. In our tests it moved some heavy elements' by next to nothing, and Bi's in Bi₂Se₃ by over half."], "structure": {"cell": {"a": 3.098, "b": 4.53, "c": 5.105, "beta": 100.01}, "sites": [["Hf", "2e", 0.0909, 0.25, 0.2797], ["Ir", "2e", 0.4386, 0.25, 0.8091]], "relaxed_in": "r²SCAN", "starting_structure": "a calculated one from the Materials Project"}, "values": {"sites": {"Ir": {"isomer_shift_mm_per_s": 1.41, "quadrupole_splitting_mm_per_s": 1.2, "Vzz_1e21_V_per_m2": 7.29, "asymmetry": 0.64, "Vzz_axis": "at 85° to its shortest bond (to Hf)"}}}, "ground_state": {"method": "r²SCAN", "program": "dft", "energy_above_hull_meV_per_atom": 50, "magnetic_order": "none"}, "notes_on_the_results": {"notes": ["The parameters are for atoms at rest. Velocities are for the γ ray of 73 keV. The splitting has the sign of eQVzz, for the ground level's tabulated quadrupole moment Q of +751 mb (Stone, IAEA, INDC(NDS)-0833, 2021).", "By Löwdin's projections in the DFT code, Ir's d orbitals hold 8.01 electrons, and dxy + dx²−y² − (dxz + dyz)/2 − dz² is +0.06, with z along the axis of Vzz. These counts move charge from anions to cations, so they compare only between sites with like neighbours, and to about 0.03 electron. A positive imbalance makes Vzz more positive, but uneven p orbitals, which aren't counted, often outweigh it.", "The isomer shift is against Ir metal, from the density at the nucleus by a straight line that is fitted to the measured shifts of 7 sites. So few sites make the known error itself unsure, and five of them are complex ions, which we calculated in salts of our own choice.", "The remaining notes are on the crystal's structure and ground state.", "The crystal lies 50 meV per atom above another structure of this formula, one built by analogy with a form of ZrIr, in space group Cmcm."]}, "run_times": {"this_property": ["r²SCAN single point with electric field gradients (4 atoms, 14,280 k-points): 94 s on 16 vCPUs (Intel Xeon).", "r²SCAN single point with electric field gradients on a coarser k-mesh as a check (4 atoms, 5,544 k-points): 4.1 min on 4 vCPUs (Intel Xeon).", "r²SCAN single point (4 atoms, 3,060 k-points): 24 s on 16 vCPUs (AMD EPYC).", "Together these used 48 vCPU-minutes."]}}